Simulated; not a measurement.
{"formula": "ZnSnTeO6", "space_group": "P-31c", "property": "electric field gradients and quadrupole couplings", "method": {"name": "r²SCAN", "program": "dft", "known_error": "In our tests on 74 crystals, 83 quadrupole couplings of various elements lay typically 10% from the measured ones, and within 25% four times in five, though small ones can be far off."}, "notes": ["The gradients are for atoms at rest. Vzz is the tensor's principal value of largest size. A coupling is the size of eQVzz/h, for the isotope's tabulated quadrupole moment Q (Stone, IAEA, INDC(NDS)-0833, 2021).", "Spin–orbit coupling is left out, which can move the gradients at and beside Sn and Te. In our tests it moved some heavy elements' by next to nothing, and Bi's in Bi₂Se₃ by over half.", "The remaining notes are on the crystal's structure and ground state.", "The gap of an oxide of Zn, Cd, In or tetravalent Sn in r²SCAN is often half the real one."], "values": {"sites": {"Zn": {"Vzz_1e21_V_per_m2": 0.34, "asymmetry": 0.0, "Vzz_axis": "along c", "isotope": "67Zn", "quadrupole_coupling_size_MHz": 0.989, "highest_NQR_line_MHz": 0.297}, "Sn": {"Vzz_1e21_V_per_m2": 7.83, "asymmetry": 0.0}, "Te": {"Vzz_1e21_V_per_m2": 4.31, "asymmetry": 0.0}, "O": {"Vzz_1e21_V_per_m2": -11.8, "asymmetry": 0.72, "isotope": "17O", "quadrupole_coupling_size_MHz": 7.32, "highest_NQR_line_MHz": 2.03}}}, "structure": {"cell": {"a": 5.208, "c": 8.935}, "sites": [["Zn", "2b", 0, 0, 0], ["Sn", "2c", "1/3", "2/3", 0.25], ["Te", "2d", "2/3", "1/3", 0.25], ["O", "12i", 0.019, 0.3602, 0.631]], "relaxed_in": "r²SCAN", "starting_structure": "a guess, made by putting other elements into a known structure and scaling its cell"}, "ground_state": {"method": "r²SCAN", "program": "dft", "energy_above_hull_meV_per_atom": 72, "magnetic_order": "none"}, "notes_on_the_results": {"notes": ["The remaining notes are on the crystal's structure and ground state.", "The crystal lies 72 meV per atom above another structure of this formula, one built by analogy with a form of MnSnTeO₆, in space group P321."]}, "run_times": {"this_property": ["r²SCAN single point with electric field gradients (18 atoms, 245 k-points): 12 s on 4 vCPUs (AMD EPYC)."]}}